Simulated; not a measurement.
{"formula": "TiAuIn", "space_group": "F-43m", "property": "Pockels effect", "method": {"name": "r²SCAN perturbation theory for χ⁽²⁾, the Raman tensors, the Born charges and the vibrations at Γ, in a clamped cell at 0 K and at low optical frequency", "program": "The DFT code, with our own scripts for combining those by Veithen, Gonze and Ghosez's formula", "known_error": "In our tests on three crystals whose gaps in r²SCAN are under 1.5 eV, CdSe's r was 0.9 times the measured one, GaAs's 1.4 times, and CuCl's had the wrong sign."}, "notes": ["r is in Voigt's notation, with x, y and z along a, b and c. Symmetry gives the entries that aren't listed, and all change sign in the inverted crystal.", "Each largest value is over all polarisations of the light and directions of the field. The field's sense, which isn't given, is the one that makes r positive, and its parts' signs follow that.", "A field E changes the refractive index n by −n³rE/2.", "A direction in square brackets is a lattice vector's.", "The values leave out spin–orbit coupling.", "The remaining notes are on the crystal's structure and ground state.", "In an intermetallic compound, boride, carbide or silicide of a transition metal, the gap in r²SCAN can be too wide as well as too narrow."], "caution": "The crystal's structure or ground state is in some doubt; see the notes after the results.", "structure": {"cell": {"a": 6.29}, "sites": [["Ti", "4a", 0, 0, 0], ["Au", "4c", 0.25, 0.25, 0.25], ["In", "4b", 0.5, 0.5, 0.5]], "relaxed_in": "r²SCAN", "starting_structure": "a calculated one from the Alexandria database"}, "values": {"largest_r_pm_per_V": 0.79, "largest_n3r_pm_per_V": 97.0, "largest_n3r_over_the_permittivity_along_the_field_pm_per_V": 3.33, "of_the_largest_r": {"light_polarised": "along [111]", "field": "along [111]", "electrons_part_pm_per_V": 0.08, "ions_part_pm_per_V": 0.71, "clamped_permittivity_along_the_field": 29.1, "vibrations_that_give_most": [{"frequency_cm-1": 198, "part_pm_per_V": 0.84, "kinetic_energy": "85% on Ti and 13% on Au"}, {"frequency_cm-1": 165, "part_pm_per_V": -0.14, "kinetic_energy": "67% on In and 32% on Au"}]}, "r_pm_per_V": {"r41": -0.68}, "electrons_parts_pm_per_V": {"r41": -0.07}, "ions_parts_pm_per_V": {"r41": -0.61}, "refractive_index": 4.973}, "ground_state": {"method": "r²SCAN", "program": "dft", "energy_above_hull_meV_per_atom": 4, "magnetic_order": "none"}, "notes_on_the_results": {"notes": ["The electrons' response keeps r²SCAN's own gap, which is about 0.6 eV on its k-mesh, though a mesh can miss the band edges. The cell is clamped, as above its acoustic resonances, so the part that a piezoelectric strain adds is left out.", "The product n³r is largest for about the same light and field as r.", "The ratio of n³r to the clamped permittivity along the field is largest for about the same light and field as r.", "The remaining notes are on the crystal's structure and ground state.", "Learned potentials relaxed some other structures of this formula and put them higher, and DFT didn't calculate them, so one may still be lower."]}, "run_times": {"this_property": ["r²SCAN DFPT Raman tensors and χ⁽²⁾ with their ground state (3 atoms, 5×5×5 k-mesh, 8×8×8 k-mesh for the density and further k-points of its own for the field's response): 41 s on 16 vCPUs (AMD EPYC).", "r²SCAN DFPT Γ-point phonons, permittivity and Born charges with their ground state (3 atoms, 7×7×7 k-mesh, further k-points of its own for the field's response): 21 s on 4 vCPUs (Intel Xeon).", "Together these used 12 vCPU-minutes."]}}